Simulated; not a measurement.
{"series": "Loss of X from WX as a radical, in the gas", "what_changes": "the ligand X", "about": "These values are gathered from the members' own records, and the series may have further members that aren't given here. A pair of members is compared in the methods that have both. The methods disagree on it if two put it in opposite orders, each by more than any stated margin, and it's otherwise too close to tell if one is within that margin. Signs are counted likewise. A percentage is null where the mean size is within the margin. Agreement between methods doesn't show that they're right.", "quantities": [{"quantity": "the reaction's enthalpy at 298 K, in kJ/mol", "methods_and_checks": ["Single points, in Gaussian bases, on PBE0-D3(BJ) structures, with shared vibrational and spin–orbit terms. CCSD(T) is in a triple-zeta basis, with MP2's correction to quadruple zeta. A member may never have been made. The check that follows covers only the members that are marked as within it. On 30 measured transition metals' bond enthalpies (nearly all to F, Cl or methyl, and none of them to Zr or Hf), ωB97M-V is off by a mean of 18 kJ/mol (4.8%), and passes the marks that were set beforehand."], "members": [{"member": "WF (X = F)", "note": "It's within the check. In ωB97M-V the quintet of W is only 12 kJ/mol higher, which is too little to be sure of its spin.", "ωB97M-V": 523.8, "PBE0-D3(BJ)": 504.7, "r²SCAN-D4": 520.9, "ωB97M(2)": 526.7, "CCSD(T)": 512.6}, {"member": "WCl (X = Cl)", "note": "It's within the check. In ωB97M-V the quintet of W is only 12 kJ/mol higher, which is too little to be sure of its spin.", "ωB97M-V": 413.1, "PBE0-D3(BJ)": 404.4, "r²SCAN-D4": 409.9, "ωB97M(2)": 416.1, "CCSD(T)": 398.6}, {"member": "WBr (X = Br)", "note": "It's within the check. In ωB97M-V the quintet of W is only 12 kJ/mol higher, which is too little to be sure of its spin.", "ωB97M-V": 342.3, "PBE0-D3(BJ)": 343.1, "r²SCAN-D4": 348.2, "ωB97M(2)": 357.6, "CCSD(T)": 342.6}, {"member": "WI (X = I)", "note": "It's within the check. In ωB97M-V the quintet of W is only 12 kJ/mol higher, which is too little to be sure of its spin.", "ωB97M-V": 270.4, "PBE0-D3(BJ)": 275.2, "r²SCAN-D4": 275.3, "ωB97M(2)": 289.4, "CCSD(T)": 275.6}], "agreement": {"margin": 4.0, "all methods": {"on_each_member's_sign": {"agree": 4, "disagree": 0}, "on_each_pair's_order": {"agree": 6, "disagree": 0}}, "PBE0-D3(BJ) against ωB97M-V": {"on_each_member's_sign": {"agree": 4, "disagree": 0}, "on_each_pair's_order": {"agree": 6, "disagree": 0}, "mean_difference": -5.55, "mean_absolute_difference_as_percent_of_the_mean_size": 2.2, "mean_absolute_difference_in_changes_between_members_as_percent_of_their_mean_size": 9.8}, "r²SCAN-D4 against ωB97M-V": {"on_each_member's_sign": {"agree": 4, "disagree": 0}, "on_each_pair's_order": {"agree": 6, "disagree": 0}, "mean_difference": 1.17, "mean_absolute_difference_as_percent_of_the_mean_size": 1.1, "mean_absolute_difference_in_changes_between_members_as_percent_of_their_mean_size": 4.2}, "ωB97M(2) against ωB97M-V": {"on_each_member's_sign": {"agree": 4, "disagree": 0}, "on_each_pair's_order": {"agree": 6, "disagree": 0}, "mean_difference": 10.1, "mean_absolute_difference_as_percent_of_the_mean_size": 2.6, "mean_absolute_difference_in_changes_between_members_as_percent_of_their_mean_size": 7.3}, "CCSD(T) against ωB97M-V": {"on_each_member's_sign": {"agree": 4, "disagree": 0}, "on_each_pair's_order": {"agree": 6, "disagree": 0}, "mean_difference": -5.05, "mean_absolute_difference_as_percent_of_the_mean_size": 2.0, "mean_absolute_difference_in_changes_between_members_as_percent_of_their_mean_size": 8.5}}}, {"quantity": "the length of the bond that breaks, in Å", "methods_and_checks": ["Relaxed in PBE0-D3(BJ), in the DFT code. On 33 measured gas-phase bond lengths, PBE0-D3(BJ) is off by a mean of 0.009 Å (0.5%), and passes the marks that were set beforehand."], "members": [{"member": "WF (X = F)", "PBE0-D3(BJ)": 1.885}, {"member": "WCl (X = Cl)", "PBE0-D3(BJ)": 2.264}, {"member": "WBr (X = Br)", "PBE0-D3(BJ)": 2.409}, {"member": "WI (X = I)", "PBE0-D3(BJ)": 2.604}]}]}